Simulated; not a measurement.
{"formula": "CoTiO3", "space_group": "R-3", "property": "relaxed structure and ground state", "method": {"name": "r²SCAN+D4", "program": "dft", "in_general": "The crystal is relaxed with density functional theory in a plane-wave PAW code, using r²SCAN+D4, with spin. That is r²SCAN, a meta-GGA functional, with the D4 correction for dispersion forces. DFT starts from a learned potential's guess (PET-MAD or PET-OMat) where that lies near the starting structure, and from the starting structure too where the guess goes far. A few collinear magnetic orders are tried wherever a moment survives, and the relaxation keeps the starting symmetry unless such an order lowers it. All this is at 0 K, for perfectly ordered crystals, without zero-point energy, spin–orbit coupling or a Hubbard U. D4 adds an attraction between pairs of atoms, whose strength goes by their elements, their numbers of neighbours and their estimated charges, and a term for triples. For many elements the pairs' strength can change abruptly with the number of neighbours, which put steps of up to 40 meV per atom in the energies of their measured crystals as we scaled the cells. Such steps turned up with Be, Na, Mg, K, Ca, Cr, Mn, Fe, Co, Ni, Rb, Sr, Tc, Ru, Pd, In, Sn, Cs, Ba, Eu, Re, Os, Tl and Pb, though seldom with some of them. Smaller ones, of up to about 7 meV per atom, also turned up with some of the other elements, most often Mo and W."}, "notes": ["The dispersion term of r²SCAN+D4 can change abruptly with an atom's number of neighbours. As we scaled measured crystals' cells, this put steps of up to 9 meV per atom in the energies of some with Co. We didn't check this crystal or its elements' references for such a step. One could make its cell and energy wrong."], "structure": {"cell": {"a": 5.043, "c": 13.792}, "sites": [["Co", "6c", 0, 0, 0.1443], ["Ti", "6c", 0, 0, 0.3553], ["O", "18f", 0.0188, 0.3696, 0.9202]], "relaxed_in": "r²SCAN+D4", "starting_structure": "a measured one from the Crystallography Open Database", "before_relaxation": {"space_group": "R-3", "cell": {"a": 5.065, "c": 13.92}, "sites": [["Co", "6c", 0, 0, 0.1451], ["Ti", "6c", 0, 0, 0.3535], ["O", "18f", 0.0203, 0.3777, 0.9217]]}}, "values": {"volume_Å3_per_atom": 10.13, "density_g_per_cm3": 5.08, "formation_energy_eV_per_atom": -2.512, "band_gap_eV": 1.31, "least_direct_gap_eV": 1.37, "magnetic_order": "antiferromagnetic", "net_spin_moment_μB_per_formula_unit": 0.0, "largest_atomic_spin_moment_μB": 2.52}, "measured": ["Measured at an unlisted temperature: a = 5.065 Å and c = 13.920 Å (Newnham et al., Acta Crystallographica 17, 240, 1964; COD 2310633). The relaxed volume is 1.8% smaller. In the measured cell, the relaxed fractional coordinates put every atom within 0.05 Å of its measured place."], "notes_on_the_results": {"notes": ["Relaxed CoTiO₃: space group R-3, 10 atoms in the primitive cell, 10.13 Å³ per atom, 5.08 g/cm³", "Neighbours: Co has 6 O (3 at 2.02 and 3 at 2.16 Å) [CoO₆ octahedron, angles 77 to 102°]. Ti has 6 O (3 at 1.87 and 3 at 2.09 Å) [TiO₆ octahedron, uneven bonds, angles 80 to 103°]. O has 2 Ti at 1.87 and 2.09 Å and 2 Co at 2.02 and 2.16 Å. The shortest Co–Ti distance is 2.91 Å, Ti–Ti 2.97 Å and Co–Co 2.98 Å.", "Formation energy: −2.512 eV per atom, from ferromagnetic fcc Co (space group Fm-3m; r²SCAN+D4 puts this form 26 meV per atom lower than hcp Co), ω-Ti (space group P6/mmm; r²SCAN+D4 puts this form 18 meV per atom lower than hcp Ti) and O₂ molecules.", "Magnetism: antiferromagnetic, with no net moment. Spins are parallel out to 2.98 Å, and opposed in all of the Co–Co pairs at 3.98 Å and in none at 5.04 Å. The moments within atomic spheres, whose radii are about 0.4 of each atom's shortest bond and so grow with it, are Co ±2.52, Ti ±0.04, O ±0.07 μB.", "This is the lowest state found from nine collinear starts. On the structure relaxed from parallel spins, rougher runs with fewer k-points give the states these energies in meV per Co, by the share of Co–Co pairs that are opposed: this order (none at 2.98 Å and all at 3.98 Å), −5.4; parallel, 0; 1/3 at 2.98 Å and none at 3.98 Å, +5.4; 1/3 at 2.98 Å and all at 3.98 Å, +6.6; all at 2.98 Å and all at 3.98 Å, +23. With the full k-points, and relaxed only where that promised a gain, this state lies 5.4 meV per Co below parallel spins. Relaxing this order promised next to no gain, so its structure is the one to which the parallel start relaxed. The list leaves out further states, from +13.8 up.", "Band gap (r²SCAN+D4): 1.31 eV, indirect. The least direct gap is 1.37 eV. That is in the zone of the magnetic cell, which is twice as large as the crystal's primitive cell and folds its bands."]}, "run_times": {"this_calculation": ["r²SCAN+D4 single point, 10 runs: from 5 s (10 atoms, 4×4×4 k-mesh, light settings) to 63 s (20 atoms, 32 k-points, spin-polarised, light settings) on 4 vCPUs, summing to 4.2 min.", "r²SCAN+D4 single point, 3 runs (spin-polarised): from 9 s (10 atoms, 432 k-points) to 43 s (10 atoms, 8×8×8 k-mesh) on 16 vCPUs (Intel Xeon), summing to 91 s.", "r²SCAN+D4 relaxation (10 atoms, 98 k-points, spin-polarised, 8 steps): 23 s on 16 vCPUs (Intel Xeon).", "r²SCAN+D4 single point with band energies, 2 runs (20 atoms, 256 k-points, spin-polarised): 26 s (bands at 46 k-points) and 51 s (bands at 18 k-points) on 16 vCPUs (Intel Xeon).", "Together these used 68 vCPU-minutes."]}}